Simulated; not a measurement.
{"step": "CH3C(CH3)CHC(CH3)CH3* → Hdmpd* + H*", "abbreviations": {"Hdmpd": "2,4-dimethyl-1,3-pentadiene, C7H12"}, "face": "Ru(0001)", "about": "Part of a network of reactions for the thermal atomic layer deposition of Ru on itself. The slab was cut from the crystal at rev-vdW-DF2's lattice (a = 2.711, c = 4.276 Å), and is 6.4 Å thick, with its lowest 50% of atoms held. In rev-vdW-DF2's tests of this slab with Cl, CO and an adatom, a finer k-mesh than the energies' moved an energy of adsorption by up to 0.01 eV (0.5%), a wider cell (where the site was the same) by 0.01 eV (0.6%), and more held layers by 0.07 eV (3.3%), where the percentages are of those energies' mean size.", "method": "Plane-wave PAW DFT in our DFT code. rev-vdW-DF2 made the structures and vibrations, from starts that learned potentials proposed, and r²SCAN+rVV10, optB88-vdW and RPBE are single points on those structures. optB88-vdW is close kin to rev-vdW-DF2, so their agreement shows little, and RPBE has no dispersion, so it binds large fragments too weakly. A star marks what is adsorbed. Each fragment is alone in its cell on a clean face, where a film that grows is crowded and rough. Energies are electronic, with no zero-point energy unless they say so. The slab is Ru64, with its lowest 32 atoms held, in a cell of 1.02 nm² by 22.5 Å, with a dipole correction. Its k-mesh is 2×2 shifted for structures and 3×3 shifted for energies, which are extrapolated from a Gaussian smearing of 0.2 eV. Each energy had a search for lower electronic states. rev-vdW-DF2's also tested for a magnet, and the other methods have spin only where it found one. Wavenumbers are with the slab held still, so by the reduced mass the stretch of a bond to one of its atoms is too low, by up to about half where that atom is much the lighter. Reactants and products are each at their lowest found, and apart, from runs that aren't among those timed here. Atoms count as bonded within 1.22 times the sum of their covalent radii plus 0.1 Å, and hollows of different stacking aren't told apart.", "search": "The learned potential PET-MAD began 18 scans and 40 guesses with the bonds half made, and refined the lowest, which it also tried at 24 other places. DFT tried 3 of the lowest paths, and a lower one may exist. Moves between sites and conformers are taken to be faster than the step. One calculator jumped between all these structures, which is the likely cause of any warning on its trajectory's energy.", "known_errors": ["Against 15 barriers of small molecules on Ru, Rh, Ir and NiAl, derived from measurements (three are those of functionals that match molecular beams, one of them RPBE), the mean absolute error was 0.41 eV (46% of the mean size) in rev-vdW-DF2, 0.50 (55%) in r²SCAN+rVV10, 0.35 (39%) in optB88-vdW and 0.16 (18%) in RPBE. On average rev-vdW-DF2 put the 7 from the gas 0.56 eV (77%) too low, the 5 splittings on the surface 0.29 eV (31%) too low and the 3 recombinations 0.28 eV (22%) too high. In rev-vdW-DF2, 29 differences between them of over 0.2 eV (0.87 on average) were 58% off, and 86% had the right sign. So rev-vdW-DF2 missed our pass mark (0.2 eV and 25%, with differences under 50% off and 85% right in sign). RPBE met it. Trends between faces are barely tested. No measured case had a halogen, a precursor or a large ligand, or was on Mo or a silicide.", "A random 162 steps were searched again on PET-MAD alone, about three times as hard and from another seed. In rev-vdW-DF2 its top was over 0.1 eV lower (about 14% of a typical barrier) in 24, and that much higher in 11. Only 10 of the lower ones were converged saddles that lead to the products, and those were at most 0.5 eV lower.", "As a test of the program alone, VASP made r²SCAN+rVV10 single points on the same structures for 1099 steps of smaller fragments without spin. Its barriers differed from our DFT code's by a mean 0.004 eV (0.6% of their mean size), and by at most 0.03."], "outcome": "The top is a saddle that was converged on DFT's forces, with a negative curvature along its mode. DFT relaxations from its two sides gave the structures before and after it. Those could stop at 0.05 eV/Å, so either may be a shelf and no true minimum.", "top_above_the_reactants_eV": {"rev-vdW-DF2": 0.4, "r²SCAN+rVV10": 0.43, "optB88-vdW": 0.5, "RPBE": 0.5, "range": "0.10 eV, 22% of their mean size (0.10 eV without RPBE)"}, "reaction_energy_eV": {"rev-vdW-DF2": -0.53, "r²SCAN+rVV10": -0.61, "optB88-vdW": -0.38, "RPBE": -0.36, "range": "0.25 eV, 53% of their mean size (0.23 eV without RPBE)", "signs": "agree"}, "rates": {"about": "By transition-state theory, at kT/h over the highest in free energy of the top and the two sides, with no tunnelling, diffusion or count of equivalent paths. Where two fragments meet, a constant is per site, and is to be multiplied by both coverages. The adsorbate's atoms vibrate harmonically on a rigid slab, with imaginary modes and those under 50 cm⁻¹ raised to that, which understates the entropy of what is loosely bound.", "°C": [200, 300, 400], "forward": {"rev-vdW-DF2_zero_point_change_to_the_top_eV": -0.14, "rev-vdW-DF2_prefactor_over_the_top_at_300_°C_per_s": "4.0e+12", "log10_rate_constant_per_s": {"rev-vdW-DF2": [9.8, 10.3, 10.7], "r²SCAN+rVV10": [9.4, 10.0, 10.5], "optB88-vdW": [8.7, 9.4, 10.0], "RPBE": [8.8, 9.5, 10.0], "range": [1.1, 0.9, 0.7], "range_without_RPBE": [1.1, 0.9, 0.7]}}, "backward": {"rev-vdW-DF2_zero_point_change_to_the_top_eV": 0.01, "rev-vdW-DF2_prefactor_over_the_top_at_300_°C_per_s": "1.0e+13", "log10_rate_constant_per_s": {"rev-vdW-DF2": [3.0, 4.8, 6.1], "r²SCAN+rVV10": [1.7, 3.7, 5.2], "optB88-vdW": [3.5, 5.2, 6.4], "RPBE": [3.7, 5.4, 6.6], "range": [2.0, 1.7, 1.4], "range_without_RPBE": [1.8, 1.5, 1.2]}}}, "in_rev-vdW-DF2": {"apart": {"CH3C(CH3)CHC(CH3)CH3*": "C to 1 Ru (×2); C to 2 Ru", "Hdmpd*": "C to 2 Ru (×2); C to 1 Ru (×2)", "H*": "H to 3 Ru"}, "along_the_path": {"before": {"eV_against_the_top_on_the_structures_mesh": -0.31, "parting_C6–H8_Å": 1.15, "bonded": "C to 1 Ru (×2); H to 1 Ru; C to 3 Ru"}, "top": {"eV_against_the_top_on_the_structures_mesh": 0.0, "parting_C6–H8_Å": 1.54, "bonded": "C to 1 Ru (×3); H to 1 Ru (×2); C to 3 Ru"}, "after": {"eV_against_the_top_on_the_structures_mesh": -0.69, "parting_C6–H8_Å": 2.56, "bonded": "C to 1 Ru (×3); H to 3 Ru; C to 3 Ru; H to 1 Ru"}}, "at_the_top": {"bonds_to_the_slab_Å": {"C5–Ru(s)": [2.19], "C6–Ru(s)": [2.29], "H8–Ru(s)": [1.68], "C10–Ru(s)": [2.35, 2.45, 2.52], "H11–Ru(s)": [1.96], "C12–Ru(s)": [2.18]}, "own_bonds_Å": {"C1–C5": 1.52, "C5–C6": 1.5, "C5–C10": 1.46, "C10–H11": 1.15, "C10–C12": 1.47, "C12–C13": 1.52, "C12–C17": 1.52}, "bader_charge_e": -0.42, "bader_charges_e": {"C1": 0.03, "C5": -0.07, "C6": -0.14, "C10": -0.19, "C12": -0.08, "C13": 0.02, "C17": 0.02}, "work_function_eV": {"clean": 5.3, "with_it": 4.21}, "d_band_centre_of_the_bonded_atoms_when_clean_eV": -1.46, "largest_move_of_a_slab_atom_Å": 0.08, "wavenumbers_cm-1": "926i 62 98 112 163 191 208 219 241 270 275 293 323 335 376 397 440 496 533 587 692 735 823 910 928 963 976 994 1035 1037 1072 1106 1135 1177 1224 1249 1312 1334 1351 1355 1380 1393 1401 1409 1422 1429 1444 1795 2386 2824 2845 2890 2892 2901 2941 2966 2970 2974 2992 3049", "structure_Å": "C1 0.00 0.00 3.09; H2 -0.47 -0.99 3.01; H3 -0.10 0.33 4.15; H4 1.06 -0.12 2.86; C5 -0.72 0.97 2.18; C6 -2.22 0.88 2.27; H7 -2.74 1.82 2.50; H8 -3.07 -0.10 1.44; H9 -2.51 0.14 3.04; C10 -0.23 2.32 1.89; H11 -1.10 3.07 1.91; C12 1.03 3.02 2.21; C13 2.17 2.27 2.85; H14 3.08 2.89 2.84; H15 2.43 1.32 2.33; H16 1.95 2.01 3.90; C17 0.82 4.37 2.89; H18 0.00 4.96 2.44; H19 1.74 4.98 2.85; H20 0.57 4.22 3.96; Ru(s) -0.15 0.84 0.06; Ru(s) -2.83 0.84 0.07; Ru(s) -1.48 3.25 0.00; Ru(s) 1.26 3.20 0.05"}}, "run_times": ["a search for a fragment's poses with the learned potential PET-MAD (84 atoms): 255 s on 16 vCPUs (AMD EPYC).", "a search for a step's saddles with the learned potential PET-MAD (84 atoms): 530 s on 16 vCPUs (AMD EPYC).", "rev-vdW-DF2 search for a saddle and its ends in our DFT code, with the learned potential PET-MAD choosing the steps (84 atoms): 483 s on 16 vCPUs (AMD EPYC).", "rev-vdW-DF2 relaxation of a slab in our DFT code (64 atoms): 29 s on 16 vCPUs (AMD EPYC).", "rev-vdW-DF2 single point on a slab in our DFT code, with a search for lower electronic states, 3 runs (64 to 84 atoms): 16 to 310 s each on 16 vCPUs (AMD EPYC).", "r²SCAN+rVV10 single point on a slab in our DFT code, with a search for lower electronic states, 2 runs (64 to 84 atoms): 130 to 158 s each on 16 vCPUs (AMD EPYC).", "optB88-vdW single point on a slab in our DFT code, with a search for lower electronic states, 2 runs (64 to 84 atoms): 32 to 41 s each on 16 vCPUs (AMD EPYC).", "RPBE single point on a slab in our DFT code, with a search for lower electronic states, 2 runs (64 to 84 atoms): 24 to 32 s each on 16 vCPUs (AMD EPYC).", "rev-vdW-DF2 force constants of an adsorbate by finite differences in our DFT code, 4 runs (84 atoms): 308 to 355 s each on 16 vCPUs (AMD EPYC)."]}